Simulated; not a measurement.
{"series": "The structure and bands of amorphous In–Ga–Zn oxides in which Zn is 2/3 of the cations", "what_changes": "how much of the rest is Ga, in place of In, and the rate of cooling where the members' names differ in it", "about": "These values are gathered from the members' own records, and the series may have further members that aren't given here. A pair of members is compared in the methods that have both. The methods disagree on it if two put it in opposite orders, each by more than any stated margin, and it's otherwise too close to tell if one is within that margin. Signs are counted likewise. A percentage is null where the mean size is within the margin. Agreement between methods doesn't show that they're right.", "quantities": [{"quantity": "gap, in eV", "methods_and_checks": ["Plane-wave PAW calculations in the DFT code, on periodic amorphous cells of about 72 metal atoms, which a learned potential quenched and r²SCAN relaxed. The other methods are single points there, and the nuclei are at rest. DD-PBE0 has 1/ε∞ of exact exchange, and HISS is a double range-separated hybrid. DD-RSH-CAM has Thomas and Fermi's range here, counting the d shells, which isn't fitted to ε(q) as the published method's is. Each value is from six to eight cells, which the methods share, so they can agree on a difference that is only the cells' scatter. Cells that began to crystallise were dropped, and r²SCAN aged the rest by keeping the lower forms that passing defects set off. Real films are sputtered or grown, and not quenched. The gap is from the highest filled level to the lowest empty one. The former is a localised tail state, so it isn't a Tauc gap. Before any ageing, eight cells of InGaZnO₄ that were three times as large had mean gaps at Γ 11 ± 4% narrower in r²SCAN and 7 ± 2% in HSE06 than eight of this size (with standard errors). So the gap isn't converged in size, probably since a larger cell holds a deeper tail state. Against measured films, r²SCAN's densities of InGaZnO₄, In₂O₃ and Ga₂O₃ were 2.3% off and the peaks of six bond lengths 0.9% (root mean squares), within our bars of 5 and 2%. Ten measured gaps, of eight compositions from In:Ga:Zn 1:0:1 to Ga₂O₃, were compared with the nearest of ours. On average HSE06's were 21% too narrow, which misses our bar of 15%, r²SCAN's 56%, TASK's 25% and those of G₀W₀ on r²SCAN 6%, while HISS's were 8% too wide, DD-PBE0's 9% and DD-RSH-CAM's 34%. A measured gap is an extrapolated onset, which leaves out the tail states that set these. HSE06's changes with composition were off by 18% of the measured changes (0.14 eV), within our bar of 50%. With no bar set, for InGaZnO₄ and Ga₂O₃ the root of DD-PBE0's ε∞ was 3 to 5% under the refractive index at 620 to 980 nm, and that ε∞ with the ions' part was 1 and 10% over the static permittivity. The masses and edges weren't checked."], "members": [{"member": "In:Ga:Zn = 1:0:2, cooled at 10 K/ps", "note": "r²SCAN's standard error over 7 cells is 0.03. The two DD hybrids take 1/ε∞ = 0.249. A warning on G₀W₀ on r²SCAN: gw_unconverged_gap (in 1 of 7 cells).", "r²SCAN": 0.94, "TASK": 1.81, "HSE06": 2.04, "HISS": 2.94, "DD-PBE0": 2.72, "DD-RSH-CAM": 3.55, "G₀W₀ on r²SCAN": 2.34}, {"member": "In:Ga:Zn = 1:1:4, cooled at 10 K/ps", "note": "r²SCAN's standard error over 6 cells is 0.02. The two DD hybrids take 1/ε∞ = 0.272.", "r²SCAN": 1.21, "TASK": 2.15, "HSE06": 2.37, "HISS": 3.27, "DD-PBE0": 3.28, "DD-RSH-CAM": 4.14, "G₀W₀ on r²SCAN": 2.82}, {"member": "In:Ga:Zn = 0:1:2, cooled at 30 K/ps", "note": "r²SCAN's standard error over 7 cells is 0.04. The two DD hybrids take 1/ε∞ = 0.302.", "r²SCAN": 1.54, "TASK": 2.59, "HSE06": 2.76, "HISS": 3.67, "DD-PBE0": 3.98, "DD-RSH-CAM": 4.81, "G₀W₀ on r²SCAN": 3.38}], "agreement": {"margin": 0.1, "all methods": {"on_each_member's_sign": {"agree": 3, "disagree": 0}, "on_each_pair's_order": {"agree": 3, "disagree": 0}}, "TASK against r²SCAN": {"on_each_member's_sign": {"agree": 3, "disagree": 0}, "on_each_pair's_order": {"agree": 3, "disagree": 0}, "mean_difference": 0.953, "mean_absolute_difference_as_percent_of_the_mean_size": 77.5, "mean_absolute_difference_in_changes_between_members_as_percent_of_their_mean_size": 30.0}, "HSE06 against r²SCAN": {"on_each_member's_sign": {"agree": 3, "disagree": 0}, "on_each_pair's_order": {"agree": 3, "disagree": 0}, "mean_difference": 1.16, "mean_absolute_difference_as_percent_of_the_mean_size": 94.3, "mean_absolute_difference_in_changes_between_members_as_percent_of_their_mean_size": 20.0}, "HISS against r²SCAN": {"on_each_member's_sign": {"agree": 3, "disagree": 0}, "on_each_pair's_order": {"agree": 3, "disagree": 0}, "mean_difference": 2.06, "mean_absolute_difference_as_percent_of_the_mean_size": 167.8, "mean_absolute_difference_in_changes_between_members_as_percent_of_their_mean_size": 21.7}, "DD-PBE0 against r²SCAN": {"on_each_member's_sign": {"agree": 3, "disagree": 0}, "on_each_pair's_order": {"agree": 3, "disagree": 0}, "mean_difference": 2.1, "mean_absolute_difference_as_percent_of_the_mean_size": 170.5, "mean_absolute_difference_in_changes_between_members_as_percent_of_their_mean_size": 110.0}, "DD-RSH-CAM against r²SCAN": {"on_each_member's_sign": {"agree": 3, "disagree": 0}, "on_each_pair's_order": {"agree": 3, "disagree": 0}, "mean_difference": 2.94, "mean_absolute_difference_as_percent_of_the_mean_size": 238.8, "mean_absolute_difference_in_changes_between_members_as_percent_of_their_mean_size": 110.0}, "G₀W₀ on r²SCAN against r²SCAN": {"on_each_member's_sign": {"agree": 3, "disagree": 0}, "on_each_pair's_order": {"agree": 3, "disagree": 0}, "mean_difference": 1.62, "mean_absolute_difference_as_percent_of_the_mean_size": 131.4, "mean_absolute_difference_in_changes_between_members_as_percent_of_their_mean_size": 73.3}}}, {"quantity": "valence edge against a reference at the O atoms, in eV", "methods_and_checks": ["Plane-wave PAW calculations in the DFT code, on periodic amorphous cells of about 72 metal atoms, which a learned potential quenched and r²SCAN relaxed. The other methods are single points there, and the nuclei are at rest. DD-PBE0 has 1/ε∞ of exact exchange, and HISS is a double range-separated hybrid. DD-RSH-CAM has Thomas and Fermi's range here, counting the d shells, which isn't fitted to ε(q) as the published method's is. Each value is from six to eight cells, which the methods share, so they can agree on a difference that is only the cells' scatter. Cells that began to crystallise were dropped, and r²SCAN aged the rest by keeping the lower forms that passing defects set off. Real films are sputtered or grown, and not quenched. An edge's zero is the electrostatic potential within 0.5 Å of the O nuclei, less the free atom's, as a mean. It depends on the PAW datasets, so only changes between films in one method mean anything. Those aren't band offsets, since the zero moves with O's neighbours, as a core level does. Before any ageing, eight cells of InGaZnO₄ that were three times as large had mean gaps at Γ 11 ± 4% narrower in r²SCAN and 7 ± 2% in HSE06 than eight of this size (with standard errors). So the gap isn't converged in size, probably since a larger cell holds a deeper tail state."], "members": [{"member": "In:Ga:Zn = 1:0:2, cooled at 10 K/ps", "note": "r²SCAN's standard error over 7 cells is 0.03. The two DD hybrids take 1/ε∞ = 0.249.", "r²SCAN": -10.1, "TASK": -10.6, "HSE06": -10.94, "HISS": -11.96, "DD-PBE0": -11.34, "DD-RSH-CAM": -12.21}, {"member": "In:Ga:Zn = 1:1:4, cooled at 10 K/ps", "note": "r²SCAN's standard error over 6 cells is 0.02. The two DD hybrids take 1/ε∞ = 0.272.", "r²SCAN": -10.04, "TASK": -10.53, "HSE06": -10.91, "HISS": -11.92, "DD-PBE0": -11.49, "DD-RSH-CAM": -12.38}, {"member": "In:Ga:Zn = 0:1:2, cooled at 30 K/ps", "note": "r²SCAN's standard error over 7 cells is 0.04. The two DD hybrids take 1/ε∞ = 0.302.", "r²SCAN": -9.98, "TASK": -10.45, "HSE06": -10.86, "HISS": -11.87, "DD-PBE0": -11.66, "DD-RSH-CAM": -12.51}], "agreement": {"margin": 0.09, "all methods": {"on_each_member's_sign": {"agree": 3, "disagree": 0}, "on_each_pair's_order": {"agree": 0, "disagree": 1, "too_close_to_tell": 2}}, "TASK against r²SCAN": {"on_each_member's_sign": {"agree": 3, "disagree": 0}, "on_each_pair's_order": {"agree": 1, "disagree": 0, "too_close_to_tell": 2}, "mean_difference": -0.487, "mean_absolute_difference_as_percent_of_the_mean_size": 4.8, "mean_absolute_difference_in_changes_between_members_as_percent_of_their_mean_size": null}, "HSE06 against r²SCAN": {"on_each_member's_sign": {"agree": 3, "disagree": 0}, "on_each_pair's_order": {"agree": 0, "disagree": 0, "too_close_to_tell": 3}, "mean_difference": -0.863, "mean_absolute_difference_as_percent_of_the_mean_size": 8.6, "mean_absolute_difference_in_changes_between_members_as_percent_of_their_mean_size": null}, "HISS against r²SCAN": {"on_each_member's_sign": {"agree": 3, "disagree": 0}, "on_each_pair's_order": {"agree": 0, "disagree": 0, "too_close_to_tell": 3}, "mean_difference": -1.88, "mean_absolute_difference_as_percent_of_the_mean_size": 18.7, "mean_absolute_difference_in_changes_between_members_as_percent_of_their_mean_size": null}, "DD-PBE0 against r²SCAN": {"on_each_member's_sign": {"agree": 3, "disagree": 0}, "on_each_pair's_order": {"agree": 0, "disagree": 1, "too_close_to_tell": 2}, "mean_difference": -1.46, "mean_absolute_difference_as_percent_of_the_mean_size": 14.5, "mean_absolute_difference_in_changes_between_members_as_percent_of_their_mean_size": null}, "DD-RSH-CAM against r²SCAN": {"on_each_member's_sign": {"agree": 3, "disagree": 0}, "on_each_pair's_order": {"agree": 0, "disagree": 1, "too_close_to_tell": 2}, "mean_difference": -2.33, "mean_absolute_difference_as_percent_of_the_mean_size": 23.2, "mean_absolute_difference_in_changes_between_members_as_percent_of_their_mean_size": null}}}, {"quantity": "conduction edge against a reference at the O atoms, in eV", "methods_and_checks": ["Plane-wave PAW calculations in the DFT code, on periodic amorphous cells of about 72 metal atoms, which a learned potential quenched and r²SCAN relaxed. The other methods are single points there, and the nuclei are at rest. DD-PBE0 has 1/ε∞ of exact exchange, and HISS is a double range-separated hybrid. DD-RSH-CAM has Thomas and Fermi's range here, counting the d shells, which isn't fitted to ε(q) as the published method's is. Each value is from six to eight cells, which the methods share, so they can agree on a difference that is only the cells' scatter. Cells that began to crystallise were dropped, and r²SCAN aged the rest by keeping the lower forms that passing defects set off. Real films are sputtered or grown, and not quenched. An edge's zero is the electrostatic potential within 0.5 Å of the O nuclei, less the free atom's, as a mean. It depends on the PAW datasets, so only changes between films in one method mean anything. Those aren't band offsets, since the zero moves with O's neighbours, as a core level does."], "members": [{"member": "In:Ga:Zn = 1:0:2, cooled at 10 K/ps", "note": "r²SCAN's standard error over 7 cells is 0.008. The two DD hybrids take 1/ε∞ = 0.249.", "r²SCAN": -9.15, "TASK": -8.79, "HSE06": -8.9, "HISS": -9.02, "DD-PBE0": -8.62, "DD-RSH-CAM": -8.66}, {"member": "In:Ga:Zn = 1:1:4, cooled at 10 K/ps", "note": "r²SCAN's standard error over 6 cells is 0.01. The two DD hybrids take 1/ε∞ = 0.272.", "r²SCAN": -8.83, "TASK": -8.38, "HSE06": -8.54, "HISS": -8.65, "DD-PBE0": -8.2, "DD-RSH-CAM": -8.24}, {"member": "In:Ga:Zn = 0:1:2, cooled at 30 K/ps", "note": "r²SCAN's standard error over 7 cells is 0.005. The two DD hybrids take 1/ε∞ = 0.302.", "r²SCAN": -8.43, "TASK": -7.86, "HSE06": -8.1, "HISS": -8.2, "DD-PBE0": -7.68, "DD-RSH-CAM": -7.71}], "agreement": {"margin": 0.03, "all methods": {"on_each_member's_sign": {"agree": 3, "disagree": 0}, "on_each_pair's_order": {"agree": 3, "disagree": 0}}, "TASK against r²SCAN": {"on_each_member's_sign": {"agree": 3, "disagree": 0}, "on_each_pair's_order": {"agree": 3, "disagree": 0}, "mean_difference": 0.46, "mean_absolute_difference_as_percent_of_the_mean_size": 5.2, "mean_absolute_difference_in_changes_between_members_as_percent_of_their_mean_size": 29.2}, "HSE06 against r²SCAN": {"on_each_member's_sign": {"agree": 3, "disagree": 0}, "on_each_pair's_order": {"agree": 3, "disagree": 0}, "mean_difference": 0.29, "mean_absolute_difference_as_percent_of_the_mean_size": 3.3, "mean_absolute_difference_in_changes_between_members_as_percent_of_their_mean_size": 11.1}, "HISS against r²SCAN": {"on_each_member's_sign": {"agree": 3, "disagree": 0}, "on_each_pair's_order": {"agree": 3, "disagree": 0}, "mean_difference": 0.18, "mean_absolute_difference_as_percent_of_the_mean_size": 2.0, "mean_absolute_difference_in_changes_between_members_as_percent_of_their_mean_size": 13.9}, "DD-PBE0 against r²SCAN": {"on_each_member's_sign": {"agree": 3, "disagree": 0}, "on_each_pair's_order": {"agree": 3, "disagree": 0}, "mean_difference": 0.637, "mean_absolute_difference_as_percent_of_the_mean_size": 7.2, "mean_absolute_difference_in_changes_between_members_as_percent_of_their_mean_size": 30.6}, "DD-RSH-CAM against r²SCAN": {"on_each_member's_sign": {"agree": 3, "disagree": 0}, "on_each_pair's_order": {"agree": 3, "disagree": 0}, "mean_difference": 0.6, "mean_absolute_difference_as_percent_of_the_mean_size": 6.8, "mean_absolute_difference_in_changes_between_members_as_percent_of_their_mean_size": 31.9}}}, {"quantity": "electron's effective mass, in m₀", "methods_and_checks": ["Plane-wave PAW calculations in the DFT code, on periodic amorphous cells of about 72 metal atoms, which a learned potential quenched and r²SCAN relaxed. The other methods are single points there, and the nuclei are at rest. Each value is from six to eight cells, which the methods share, so they can agree on a difference that is only the cells' scatter. Cells that began to crystallise were dropped, and r²SCAN aged the rest by keeping the lower forms that passing defects set off. Real films are sputtered or grown, and not quenched. The mass is the mean of three at the conduction band's minimum, with no carriers."], "members": [{"member": "In:Ga:Zn = 1:0:2, cooled at 10 K/ps", "note": "r²SCAN's standard error over 7 cells is 0.001.", "r²SCAN": 0.193, "TASK": 0.251, "HSE06": 0.23}, {"member": "In:Ga:Zn = 1:1:4, cooled at 10 K/ps", "note": "r²SCAN's standard error over 6 cells is 0.002.", "r²SCAN": 0.222, "TASK": 0.284, "HSE06": 0.258}, {"member": "In:Ga:Zn = 0:1:2, cooled at 30 K/ps", "note": "r²SCAN's standard error over 7 cells is 0.003.", "r²SCAN": 0.263, "TASK": 0.324, "HSE06": 0.294}], "agreement": {"margin": 0.004, "all methods": {"on_each_member's_sign": {"agree": 3, "disagree": 0}, "on_each_pair's_order": {"agree": 3, "disagree": 0}}, "TASK against r²SCAN": {"on_each_member's_sign": {"agree": 3, "disagree": 0}, "on_each_pair's_order": {"agree": 3, "disagree": 0}, "mean_difference": 0.0603, "mean_absolute_difference_as_percent_of_the_mean_size": 26.7, "mean_absolute_difference_in_changes_between_members_as_percent_of_their_mean_size": 5.7}, "HSE06 against r²SCAN": {"on_each_member's_sign": {"agree": 3, "disagree": 0}, "on_each_pair's_order": {"agree": 3, "disagree": 0}, "mean_difference": 0.0347, "mean_absolute_difference_as_percent_of_the_mean_size": 15.3, "mean_absolute_difference_in_changes_between_members_as_percent_of_their_mean_size": 8.6}}}, {"quantity": "optical permittivity ε∞", "methods_and_checks": ["Plane-wave PAW calculations in the DFT code, on periodic amorphous cells of about 72 metal atoms, which a learned potential quenched and r²SCAN relaxed. The other methods are single points there, and the nuclei are at rest. Each value is from six to eight cells, which the methods share, so they can agree on a difference that is only the cells' scatter. Cells that began to crystallise were dropped, and r²SCAN aged the rest by keeping the lower forms that passing defects set off. Real films are sputtered or grown, and not quenched. DD-PBE0's share of exact exchange is here 1.11 over r²SCAN's ε∞ of the cell."], "members": [{"member": "In:Ga:Zn = 1:0:2, cooled at 10 K/ps", "note": "r²SCAN's standard error over 7 cells is 0.02.", "r²SCAN": 4.55, "DD-PBE0": 4.01}, {"member": "In:Ga:Zn = 1:1:4, cooled at 10 K/ps", "note": "r²SCAN's standard error over 6 cells is 0.02.", "r²SCAN": 4.17, "DD-PBE0": 3.67}, {"member": "In:Ga:Zn = 0:1:2, cooled at 30 K/ps", "note": "r²SCAN's standard error over 7 cells is 0.02.", "r²SCAN": 3.76, "DD-PBE0": 3.31}], "agreement": {"margin": 0.05, "DD-PBE0 against r²SCAN": {"on_each_member's_sign": {"agree": 3, "disagree": 0}, "on_each_pair's_order": {"agree": 3, "disagree": 0}, "mean_difference": -0.497, "mean_absolute_difference_as_percent_of_the_mean_size": 11.9, "mean_absolute_difference_in_changes_between_members_as_percent_of_their_mean_size": 11.4}}}, {"quantity": "ions' part of the static permittivity", "methods_and_checks": ["Plane-wave PAW calculations in the DFT code, on periodic amorphous cells of about 72 metal atoms, which a learned potential quenched and r²SCAN relaxed. The other methods are single points there, and the nuclei are at rest. Each value is from six to eight cells, which the methods share, so they can agree on a difference that is only the cells' scatter. Cells that began to crystallise were dropped, and r²SCAN aged the rest by keeping the lower forms that passing defects set off. Real films are sputtered or grown, and not quenched. The ions' part is harmonic and at fixed strain, and one soft mode can raise it greatly, so a film's is its cells' median."], "members": [{"member": "In:Ga:Zn = 1:0:2, cooled at 10 K/ps", "note": "r²SCAN's standard error over 7 cells is 0.8.", "r²SCAN": 10.1}, {"member": "In:Ga:Zn = 1:1:4, cooled at 10 K/ps", "note": "r²SCAN's standard error over 6 cells is 0.2.", "r²SCAN": 8.6}, {"member": "In:Ga:Zn = 0:1:2, cooled at 30 K/ps", "note": "r²SCAN's standard error over 7 cells is 0.2.", "r²SCAN": 7.3}]}, {"quantity": "density, in g/cm³", "methods_and_checks": ["Plane-wave PAW calculations in the DFT code, on periodic amorphous cells of about 72 metal atoms, which a learned potential quenched and r²SCAN relaxed. The other methods are single points there, and the nuclei are at rest. Each value is from six to eight cells, which the methods share, so they can agree on a difference that is only the cells' scatter. Cells that began to crystallise were dropped, and r²SCAN aged the rest by keeping the lower forms that passing defects set off. Real films are sputtered or grown, and not quenched."], "members": [{"member": "In:Ga:Zn = 1:0:2, cooled at 10 K/ps", "note": "r²SCAN's standard error over 7 cells is 0.03.", "r²SCAN": 6.17}, {"member": "In:Ga:Zn = 1:1:4, cooled at 10 K/ps", "note": "r²SCAN's standard error over 6 cells is 0.02.", "r²SCAN": 5.7}, {"member": "In:Ga:Zn = 0:1:2, cooled at 30 K/ps", "note": "r²SCAN's standard error over 7 cells is 0.03.", "r²SCAN": 5.14}]}, {"quantity": "mean In–O bond, in Å", "methods_and_checks": ["Plane-wave PAW calculations in the DFT code, on periodic amorphous cells of about 72 metal atoms, which a learned potential quenched and r²SCAN relaxed. The other methods are single points there, and the nuclei are at rest. Each value is from six to eight cells, which the methods share, so they can agree on a difference that is only the cells' scatter. Cells that began to crystallise were dropped, and r²SCAN aged the rest by keeping the lower forms that passing defects set off. Real films are sputtered or grown, and not quenched. A metal atom is bonded to each O within 2.65 Å for In, 2.4 for Ga and 2.5 for Zn."], "members": [{"member": "In:Ga:Zn = 1:0:2, cooled at 10 K/ps", "note": "r²SCAN's standard error over 7 cells is 0.003.", "r²SCAN": 2.184}, {"member": "In:Ga:Zn = 1:1:4, cooled at 10 K/ps", "note": "r²SCAN's standard error over 6 cells is 0.007.", "r²SCAN": 2.178}]}, {"quantity": "mean Zn–O bond, in Å", "methods_and_checks": ["Plane-wave PAW calculations in the DFT code, on periodic amorphous cells of about 72 metal atoms, which a learned potential quenched and r²SCAN relaxed. The other methods are single points there, and the nuclei are at rest. Each value is from six to eight cells, which the methods share, so they can agree on a difference that is only the cells' scatter. Cells that began to crystallise were dropped, and r²SCAN aged the rest by keeping the lower forms that passing defects set off. Real films are sputtered or grown, and not quenched. A metal atom is bonded to each O within 2.65 Å for In, 2.4 for Ga and 2.5 for Zn."], "members": [{"member": "In:Ga:Zn = 1:0:2, cooled at 10 K/ps", "note": "r²SCAN's standard error over 7 cells is 0.002.", "r²SCAN": 2.006}, {"member": "In:Ga:Zn = 1:1:4, cooled at 10 K/ps", "note": "r²SCAN's standard error over 6 cells is 0.002.", "r²SCAN": 2.005}, {"member": "In:Ga:Zn = 0:1:2, cooled at 30 K/ps", "note": "r²SCAN's standard error over 7 cells is 0.004.", "r²SCAN": 1.999}]}, {"quantity": "mean number of bonds of In", "methods_and_checks": ["Plane-wave PAW calculations in the DFT code, on periodic amorphous cells of about 72 metal atoms, which a learned potential quenched and r²SCAN relaxed. The other methods are single points there, and the nuclei are at rest. Each value is from six to eight cells, which the methods share, so they can agree on a difference that is only the cells' scatter. Cells that began to crystallise were dropped, and r²SCAN aged the rest by keeping the lower forms that passing defects set off. Real films are sputtered or grown, and not quenched. A metal atom is bonded to each O within 2.65 Å for In, 2.4 for Ga and 2.5 for Zn."], "members": [{"member": "In:Ga:Zn = 1:0:2, cooled at 10 K/ps", "note": "r²SCAN's standard error over 7 cells is 0.05.", "r²SCAN": 5.49}, {"member": "In:Ga:Zn = 1:1:4, cooled at 10 K/ps", "note": "r²SCAN's standard error over 6 cells is 0.09.", "r²SCAN": 5.33}]}, {"quantity": "mean number of bonds of Zn", "methods_and_checks": ["Plane-wave PAW calculations in the DFT code, on periodic amorphous cells of about 72 metal atoms, which a learned potential quenched and r²SCAN relaxed. The other methods are single points there, and the nuclei are at rest. Each value is from six to eight cells, which the methods share, so they can agree on a difference that is only the cells' scatter. Cells that began to crystallise were dropped, and r²SCAN aged the rest by keeping the lower forms that passing defects set off. Real films are sputtered or grown, and not quenched. A metal atom is bonded to each O within 2.65 Å for In, 2.4 for Ga and 2.5 for Zn."], "members": [{"member": "In:Ga:Zn = 1:0:2, cooled at 10 K/ps", "note": "r²SCAN's standard error over 7 cells is 0.01.", "r²SCAN": 4.14}, {"member": "In:Ga:Zn = 1:1:4, cooled at 10 K/ps", "note": "r²SCAN's standard error over 6 cells is 0.01.", "r²SCAN": 4.14}, {"member": "In:Ga:Zn = 0:1:2, cooled at 30 K/ps", "note": "r²SCAN's standard error over 7 cells is 0.03.", "r²SCAN": 4.07}]}, {"quantity": "mean number of bonds of O", "methods_and_checks": ["Plane-wave PAW calculations in the DFT code, on periodic amorphous cells of about 72 metal atoms, which a learned potential quenched and r²SCAN relaxed. The other methods are single points there, and the nuclei are at rest. Each value is from six to eight cells, which the methods share, so they can agree on a difference that is only the cells' scatter. Cells that began to crystallise were dropped, and r²SCAN aged the rest by keeping the lower forms that passing defects set off. Real films are sputtered or grown, and not quenched. A metal atom is bonded to each O within 2.65 Å for In, 2.4 for Ga and 2.5 for Zn."], "members": [{"member": "In:Ga:Zn = 1:0:2, cooled at 10 K/ps", "note": "r²SCAN's standard error over 7 cells is 0.02.", "r²SCAN": 3.94}, {"member": "In:Ga:Zn = 1:1:4, cooled at 10 K/ps", "note": "r²SCAN's standard error over 6 cells is 0.01.", "r²SCAN": 3.71}, {"member": "In:Ga:Zn = 0:1:2, cooled at 30 K/ps", "note": "r²SCAN's standard error over 7 cells is 0.02.", "r²SCAN": 3.51}]}, {"quantity": "mean Ga–O bond, in Å", "methods_and_checks": ["Plane-wave PAW calculations in the DFT code, on periodic amorphous cells of about 72 metal atoms, which a learned potential quenched and r²SCAN relaxed. The other methods are single points there, and the nuclei are at rest. Each value is from six to eight cells, which the methods share, so they can agree on a difference that is only the cells' scatter. Cells that began to crystallise were dropped, and r²SCAN aged the rest by keeping the lower forms that passing defects set off. Real films are sputtered or grown, and not quenched. A metal atom is bonded to each O within 2.65 Å for In, 2.4 for Ga and 2.5 for Zn."], "members": [{"member": "In:Ga:Zn = 1:1:4, cooled at 10 K/ps", "note": "r²SCAN's standard error over 6 cells is 0.005.", "r²SCAN": 1.863}, {"member": "In:Ga:Zn = 0:1:2, cooled at 30 K/ps", "note": "r²SCAN's standard error over 7 cells is 0.004.", "r²SCAN": 1.869}]}, {"quantity": "mean number of bonds of Ga", "methods_and_checks": ["Plane-wave PAW calculations in the DFT code, on periodic amorphous cells of about 72 metal atoms, which a learned potential quenched and r²SCAN relaxed. The other methods are single points there, and the nuclei are at rest. Each value is from six to eight cells, which the methods share, so they can agree on a difference that is only the cells' scatter. Cells that began to crystallise were dropped, and r²SCAN aged the rest by keeping the lower forms that passing defects set off. Real films are sputtered or grown, and not quenched. A metal atom is bonded to each O within 2.65 Å for In, 2.4 for Ga and 2.5 for Zn."], "members": [{"member": "In:Ga:Zn = 1:1:4, cooled at 10 K/ps", "note": "r²SCAN's standard error over 6 cells is 0.04.", "r²SCAN": 4.1}, {"member": "In:Ga:Zn = 0:1:2, cooled at 30 K/ps", "note": "r²SCAN's standard error over 7 cells is 0.03.", "r²SCAN": 4.14}]}]}